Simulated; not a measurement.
{"formula": "Rb2EuF4", "space_group": "I4/mmm", "property": "relaxed structure and formation energy", "method": {"name": "r²SCAN", "program": "dft", "known_error": "On oxides and halides in our tests, it missed measured formation enthalpies by 0.07 eV per atom and volumes by 1% on average. Its competing phases and elements may have used any of our builds. Put on one zero, their energies agreed within 0.13 meV per atom in nine of ten, but about one magnetic run in fifty ended in another state."}, "notes": ["A learned potential took the relaxation's first steps, and DFT finished it. No distortion of lower symmetry was looked for, except any that an order of spins or orbitals brings, so the crystal may be unstable against one.", "The hull is built from a list of measured and predicted phases of these elements, in the same method. Most of those were relaxed by a learned potential and then loosely by DFT, which in a few left the potential's cell as it was.", "The states at the Fermi level are averaged over about 0.1 eV.", "A label such as F1 counts that element's sites, in the structure's order.", "The formation energy is relative to bcc Rb, distorted bcc Eu (antiferromagnetic in r²SCAN) and F₂ molecules.", "Our list of phases has no other structure of this formula, so none was compared.", "r²SCAN can make the volume of a compound of divalent Eu 5% too small.", "r²SCAN can choose the wrong magnetic order in a metal."], "caution": "Some of these results are doubtful; see the notes after them.", "values": {"formation_energy_eV_per_atom": -3.322, "energy_above_hull_meV_per_atom": 70, "cohesive_energy_eV_per_atom": 4.35, "band_gap_eV": 0.0, "states_at_fermi_level_per_eV_per_atom": 0.42, "unenhanced_sommerfeld_coefficient_mJ_per_K2_per_mol_of_atoms": 0.99, "density_g_per_cm3": 4.19, "volume_Å3_per_atom": 22.56, "magnetic_order": "ferromagnetic", "kind_of_order_is_decided_in_this_method": false, "net_moment_μB_per_formula_unit": 6.94, "dimensions_of_bonding": 3, "is_polar": false, "nearest_neighbours_Å": {"Eu–F": 2.35, "Rb–F": 2.66}, "neighbours": {"Rb": "9 F (1 at 2.66, 4 at 3.16 and 4 at 3.34 Å)", "Eu": "6 F (4 at 2.35 and 2 at 2.37 Å) [EuF₆ octahedron]", "F1": "2 Eu at 2.35 Å (180° apart) and 4 Rb at 3.16 Å", "F2": "1 Eu at 2.37 Å and 5 Rb (1 at 2.66 and 4 at 3.34 Å)"}, "shortest_distances_of_other_pairs_Å": {"Rb–Eu": 3.94}, "lowest_mixture_of_other_formulas": [{"formula": "RbF", "space_group": "Fm-3m", "share_of_atoms": 0.571, "formation_energy_eV_per_atom": -2.87, "structure_is_from": "the Materials Project"}, {"formula": "EuF2", "space_group": "Fm-3m", "share_of_atoms": 0.429, "formation_energy_eV_per_atom": -4.09, "structure_is_from": "the Materials Project"}], "energy_above_that_mixture_meV_per_atom": 70}, "structure": {"cell": {"a": 4.705, "c": 14.268}, "sites": [["Rb", "4e", 0, 0, 0.3525], ["Eu", "2a", 0, 0, 0], ["F", "4c", 0, 0.5, 0], ["F", "4e", 0, 0, 0.1663]], "relaxed_in": "r²SCAN", "before_relaxation": {"source": "a calculated one from the Alexandria database", "space_group": "I4/mmm", "cell": {"a": 4.757, "c": 14.507}, "sites": [["Rb", "4e", 0, 0, 0.3501], ["Eu", "2a", 0, 0, 0], ["F", "4c", 0, 0.5, 0], ["F", "4e", 0, 0, 0.165]]}}, "notes_on_the_results": {"notes": ["Through its 6 F, Eu shares corners with 4 Eu (Eu–F–Eu 180°). That count leaves out Rb.", "The relaxed crystal is itself among the listed phases, one from Alexandria.", "The magnetic order is undecided, since the lowest states are too close to rank with confidence.", "It has no gap, as the valence and conduction bands overlap, by at least 0.35 eV. r²SCAN puts europium's filled 4f states too high, which often closes a gap, and then makes its magnetic order unreliable. In that functional the crystal's electrons nearly fill whole bands, so the real one may well be a semiconductor."]}, "run_times": {"relaxation_and_ground_state": ["The learned potential PET-OMat, first guess at the structure, which DFT may not use (7 atoms): 10 s on 4 vCPUs (AMD EPYC).", "r²SCAN single point, 7 runs (spin-polarised): from 21 s (7 atoms, 75 k-points) to 82 s (7 atoms, 576 k-points) on 4 vCPUs (Intel Xeon), summing to 4.1 min.", "r²SCAN single point, 2 runs (14 atoms, spin-polarised): 10 s (72 k-points, light settings) and 24 s (288 k-points) on 16 vCPUs (Intel Xeon).", "r²SCAN relaxation (7 atoms, 243 k-points, spin-polarised, 6 steps): 31 s on 16 vCPUs (Intel Xeon).", "r²SCAN single point, 3 runs (spin-polarised, light settings): from 14 s (7 atoms, 72 k-points) to 28 s (14 atoms, 64 k-points) on 4 vCPUs (Intel Xeon), summing to 58 s.", "r²SCAN single point with band energies (7 atoms, 576 k-points, bands at 153 k-points, spin-polarised): 26 s on 16 vCPUs (Intel Xeon).", "Together these used 45 vCPU-minutes."]}}